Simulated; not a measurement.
{"formula": "ScCu9Ga2", "space_group": "R-3m", "property": "orbital make-up of the electronic states", "method": {"name": "r²SCAN, with Löwdin's projections of the states", "program": "our DFT code", "known_error": "In our tests on 61 crystals, our DFT code and VASP agreed within 0.05 eV on a centre and 1 point on a share nine times in ten, but another choice of orbitals often changes a share by 10 to 60% of itself, and typically moves a centre by 0.1 eV, or by 0.3 for an early metal's d and 0.7 for a metal's p."}, "notes": ["Our DFT code projects the states on free atoms' orbitals, made orthogonal by Löwdin's method, and our own script averages over energy, so counts and shares are approximate.", "A shell's centre is the mean energy of the middle 80% of its filled states, over all its element's atoms, and its marks are the means around their 10% and 90% points. Its count includes its share of the bonds, so a formally empty shell has one too.", "Energies are from the Fermi level, and states are counted down to −12 eV, or −17 for Sc 3d, Ga 4s and Ga 4p. A shell may have gaps between its marks, so its centre is a mean and needn't be a level. Weight in a distant band can pull a mark far out, and the centre too.", "Densities of states are of both spins, and are converged to about 5%, except beside narrow peaks and in dips. Those at the Fermi level are averaged over about 0.1 eV, so beside a steep edge they take in its tail.", "The rest of the states lies in shells that aren't named, such as most elements' outer s, or in no orbital, as between the atoms. Most metals' empty p shells aren't projected on, so their neighbours' counts and shares take in part of that weight.", "The d shell of Sc is wide enough to take in part of the neighbours' states, so its weight in the filled states and at the Fermi level can be too high."], "values": {"filled_shells": {"Sc 3d": {"electrons_per_atom": 1.9, "centre_eV": -2.37, "lower_mark_eV": -5.4, "upper_mark_eV": -0.2}, "Cu 3d": {"electrons_per_atom": 9.7, "centre_eV": -3.23, "lower_mark_eV": -4.6, "upper_mark_eV": -2.0}, "Ga 4s": {"electrons_per_atom": 1.4, "centre_eV": -6.13, "lower_mark_eV": -9.6, "upper_mark_eV": -1.3}, "Ga 4p": {"electrons_per_atom": 2.5, "centre_eV": -3.74, "lower_mark_eV": -7.7, "upper_mark_eV": -0.4}}, "states_at_the_fermi_level_per_eV_per_atom": 0.46, "mean_states_per_eV_per_atom_in_ranges_from_the_fermi_level": {"−1.5 to 0 eV": 0.39, "−0.3 to 0 eV": 0.43, "0 to 0.3 eV": 0.51, "0 to 1.5 eV": 0.36}, "shares_at_the_fermi_level_percent": {"Sc 3d": 22, "Cu 3d": 22, "Ga 4p": 19, "Ga 4s": 3, "the rest": 33}, "states_at_the_fermi_level_per_eV_per_atom_of_its_element": {"Sc 3d": 1.23, "Cu 3d": 0.14, "Ga 4s": 0.081, "Ga 4p": 0.52}}, "structure": {"cell": {"a": 4.859, "c": 23.4}, "sites": [["Sc", "3a", 0, 0, 0], ["Cu", "3b", 0, 0, 0.5], ["Cu", "6c", 0, 0, 0.334], ["Cu", "18h", 0.1641, 0.8359, 0.2475], ["Ga", "6c", 0, 0, 0.1409]], "relaxed_in": "r²SCAN", "starting_structure": "a calculated one from the Alexandria database"}, "ground_state": {"method": "r²SCAN", "program": "our DFT code", "energy_above_hull_meV_per_atom": 108, "magnetic_order": "none"}, "notes_on_the_results": {"notes": ["Within 1.5 eV of the Fermi level the density of states, per eV and atom and averaged over about 0.1 eV, is highest (0.53) at the upper end of that range. Within 1.5 eV of the Fermi level it is lowest (0.21) at +0.75 eV."]}, "run_times": {"this_property": ["Our DFT code, r²SCAN single point with density of states (12 atoms, 9×9×9 k-mesh, 16×16×16 k-mesh for the density of states): 61 s on 16 vCPUs (Intel Xeon)."]}}